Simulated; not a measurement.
{"formula": "FrRu(SO4)2", "space_group": "C2/m", "property": "Mössbauer parameters", "of": {"nucleus": "99Ru"}, "method": {"name": "r²SCAN", "program": "dft", "known_error": "In our tests its isomer shifts missed 11 measured ones by 0.06 mm/s on average, of a range of 1.9."}, "notes": ["The parameters are for atoms at rest. Velocities are for the γ ray of 89.4 keV. The coupling is eQVzz, for the excited level's tabulated quadrupole moment Q of +231 mb (Stone, IAEA, INDC(NDS)-0833, 2021).", "The hyperfine field rests on the calculated magnetic order, leaves out its orbital and dipolar parts, which can be as large, and isn't given as a value. In our tests on two oxides, with parallel spins, it was 0.9 and 2.9 times the measured one.", "The isomer shift is against Ru metal, from the density at the nucleus by a straight line that is fitted to the measured shifts of 11 sites. Four of those are complex ions, which we calculated in salts of our own choice. We haven't compared this nucleus's calculated couplings with measured ones.", "The gradients are those of the magnetic state, whose order, uneven filling of the orbitals or slight distortion can give a site a gradient or an asymmetry that the structure's symmetry forbids.", "The gradient at Ru depends on how its open d shell is filled, which spin–orbit coupling, left out here, can change. In our tests on four salts of Fe with nearly degenerate d orbitals, the splittings were mostly 1.6 to 3 times too large.", "The remaining notes are on the crystal's structure and ground state.", "Nearly all the compounds of Fr from which the hull is built are copies of like elements' compounds, so a missing competing phase is likelier than usual.", "The magnetic orders were compared without spin–orbit coupling, which is strong on Ru, and can change which is lowest.", "r²SCAN can choose the wrong magnetic order, or give one to a crystal that really has none."], "caution": "The crystal's structure or ground state is in some doubt; see the notes after the results.", "structure": {"cell": {"a": 8.191, "b": 5.226, "c": 8.845, "beta": 96.39}, "sites": [["Fr", "2a", 0, 0, 0], ["Ru", "2c", 0, 0, 0.5], ["S", "4i", 0.3802, 0, 0.6738], ["O", "4i", 0.2535, 0, 0.5427], ["O", "4i", 0.3208, 0, 0.8221], ["O", "8j", 0.0098, 0.2699, 0.3359]], "relaxed_in": "r²SCAN", "starting_structure": "a guess, made by putting other elements into another crystal's structure, with its cell estimated from like compounds, by learned potentials and a fit to DFT's volumes"}, "values": {"sites": {"Ru": {"isomer_shift_mm_per_s": -0.73, "quadrupole_coupling_mm_per_s": -1.3, "Vzz_1e21_V_per_m2": -16.7, "asymmetry": 0.62, "Vzz_axis": "at 72° to its shortest bond (to O)", "contact_hyperfine_field_T": null}}}, "ground_state": {"method": "r²SCAN", "program": "dft", "energy_above_hull_meV_per_atom": 0, "magnetic_order": "antiferromagnetic"}, "notes_on_the_results": {"notes": ["At Ru the calculation gives a contact hyperfine field of size 21.4 T.", "By Löwdin's projections, Ru's d orbitals hold 6.37 electrons, and dxy + dx²−y² − (dxz + dyz)/2 − dz² is −0.57, with z along the axis of Vzz. These counts move charge from anions to cations, so they compare only between sites with like neighbours, and to about 0.03 electron. A positive imbalance makes Vzz more positive, but uneven p orbitals, which aren't counted, often outweigh it.", "The remaining notes are on the crystal's structure and ground state.", "Without a U, the gap in r²SCAN of a compound with moments on an open d shell can be several times too narrow."]}, "run_times": {"this_property": ["r²SCAN single point with electric field gradients (24 atoms, 128 k-points, spin-polarised): 3.3 min on 16 vCPUs (Intel Xeon).", "r²SCAN single point (24 atoms, 128 k-points, spin-polarised): 2.5 min on 16 vCPUs (Intel Xeon).", "Together these used 93 vCPU-minutes."]}}